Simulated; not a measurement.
{"formula": "C10H14Cl2F5N3Ti", "space_group": "C2/c", "property": "refractive index and optical absorption", "method": {"name": "r²SCAN+rVV10 by independent particles, moved to HSE06's gap, without excitons, local fields, phonons or spin–orbit coupling", "program": "dft", "known_error": "In our tests on three crystals of molecules or rare-gas atoms the refractive index was 6 to 9% too high, partly because their relaxed cells are denser than the measured ones."}, "notes": ["The onsets rest on HSE06's gap, which is too narrow in such crystals, and leave out excitons, which lower a real edge and so take back much of that error, or reverse it. In our two tests, that gap lay 0.3 and 0.4 eV above the measured edge of absorption.", "Coordinates of k are in the reciprocal axes of the conventional cell.", "The remaining notes are on the crystal's structure and ground state.", "In a crystal of molecules, the gap in r²SCAN+rVV10 was typically 35 to 45% narrower than by G₀W₀ in our tests."], "structure": {"cell": {"a": 15.203, "b": 15.32, "c": 6.617, "beta": 109.07}, "sites": [["N", "4e", 0, 0.1847, 0.25], ["N", "8f", 0.1109, 0.3265, 0.1144], ["H", "8f", 0.063, 0.4538, 0.0153], ["H", "8f", 0.0845, 0.3051, 0.9602], ["H", "8f", 0.1531, 0.447, 0.267], ["H", "8f", 0.1795, 0.4335, 0.0265], ["H", "8f", 0.1872, 0.2104, 0.2141], ["H", "8f", 0.2282, 0.302, 0.3812], ["H", "8f", 0.2494, 0.2952, 0.1345], ["Ti", "4e", 0, 0.2967, 0.25], ["C", "4e", 0, 0.0968, 0.25], ["C", "4e", 0, 0.9113, 0.25], ["C", "8f", 0.0789, 0.0428, 0.8664], ["C", "8f", 0.0785, 0.0475, 0.3658], ["C", "8f", 0.1276, 0.4212, 0.1048], ["C", "8f", 0.1995, 0.2803, 0.2166], ["Cl", "8f", 0.0999, 0.3476, 0.5777], ["F", "4e", 0, 0.8242, 0.25], ["F", "8f", 0.1549, 0.0861, 0.9828], ["F", "8f", 0.1555, 0.0889, 0.4838]], "relaxed_in": "r²SCAN+rVV10", "starting_structure": "a measured one from the Crystallography Open Database"}, "values": {"refractive_index_at_long_wavelengths": 1.73, "electronic_permittivity": 3.0, "refractive_index_at_589_nm": 1.78, "refractive_index_at_589_nm_by_polarisation": {"at 27° from c": 1.58, "at 46° from a": 1.75, "along b": 1.99}, "birefringence_at_long_wavelengths": 0.341, "birefringence_at_589_nm": 0.414, "abbe_number": 18, "onset_of_direct_absorption_at_1_per_μm_eV": 4.1, "onset_above_band_gap_eV": 0.84, "onset_of_direct_absorption_at_10_per_μm_eV": 4.12, "direct_absorption_at_589_nm_per_μm": 0, "efficiency_of_an_ideal_solar_cell_0.5_μm_thick_by_direct_absorption_percent": 0.1}, "ground_state": {"method": "r²SCAN+rVV10", "program": "dft", "energy_above_hull_meV_per_atom": 392, "magnetic_order": "none"}, "notes_on_the_results": {"notes": ["Every transition is moved up by 1.09 eV, which makes the least direct gap 3.26 eV, as in HSE06. That is also its band gap.", "The transition across r²SCAN+rVV10's least direct gap, at the zone-boundary point k = (0, 1, 0), is forbidden or nearly so: its Kane energy 2|p|²/m is under 0.01 eV. The first transition at that point whose mean Kane energy is 1 eV or more lies 0.88 eV higher.", "Direct absorption that is under 1 per μm, but can still matter in a thick piece, begins at the least direct gap of 3.26 eV.", "Some polarisation reaches 1 per μm at 4.09 eV, and each has done so by 4.65 eV. But they don't all reach it at once until 5.14 eV.", "Up to 10 eV, the mean ε₂, smoothed by 0.1 eV, has 6 peaks, of which the lowest in energy and the most prominent are 4.6 at 4.5 eV, 2.8 at 6.0 eV, 2.8 at 6.4 eV and 2.2 at 7.4 eV.", "The remaining notes are on the crystal's structure and ground state.", "Its volume ends 6% smaller than in the measured structure from which it began. The calculation leaves out thermal and zero-point expansion."]}, "run_times": {"this_property": ["HSE06 single point with band energies (70 atoms, 18 k-points, bands at 4 k-points): 84 s on 32 vCPUs (Intel Xeon).", "r²SCAN+rVV10 single point with independent-particle optics (70 atoms, 24 k-points, 313 bands, k·p interpolation between the k-points): 63 s on 16 vCPUs (Intel Xeon).", "r²SCAN+rVV10 single point with independent-particle optics (70 atoms, 24 k-points, 1 k-point for the optics, 102 empty bands): 47 s on 16 vCPUs (Intel Xeon).", "Together these used 74 vCPU-minutes."]}}